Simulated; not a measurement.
{"formula": "FeCoAl2", "space_group": "I4/mmm", "property": "surface energy and work function", "of": {"face": "(1 1 2)", "termination": "FeCoAl2, with FeCoAl2 at 2.07 Å beneath it as cut"}, "method": {"name": "r²SCAN on a slab", "program": "dft", "known_error": "In our r²SCAN tests on four faces of Fe and Ni, work functions were 0.25 to 1.0 eV too low, and Fe's mean surface energy matched measurement; other magnets' are untested."}, "notes": ["The slab was started in the crystal's magnetic order, and no other was tried at the face.", "The surface stress is rough: in our test on one face of a metal, it went from 0.8 to 1.9 N/m with the mesh and the thickness.", "The moments are sizes, for each element's outermost atoms, however deep those lie. Each is within a sphere whose radius is about 0.4 of its atom's shortest bond, so a change in that bond at the face changes the value by that alone.", "The cut breaks 17.3 Co–Al (2.50 Å), 17.3 Fe–Al (2.50 Å), 8.7 Al–Al (2.77 Å) and 8.7 Fe–Co (2.77 Å) bonds per nm², for the two new faces together.", "The slab is bare and stoichiometric. A learned potential (PET-OMat) chose its cut and starting positions, from which r²SCAN relaxed it. A reconstruction may have been missed, and no other thickness was tried.", "The remaining notes are on the crystal's structure and ground state.", "r²SCAN puts the magnetic metals Cr, Fe and Co too low in energy beside many of their compounds, so one that has been made can seem unstable, most of all where that element is among its competing phases.", "r²SCAN can give a metal moments that are too large, or that the real one lacks, and can choose the wrong order."], "caution": "Some of these results are doubtful; see the notes after them.", "structure": {"cell": {"a": 3.921, "c": 6.2}, "sites": [["Fe", "2a", 0, 0, 0], ["Co", "2b", 0, 0, 0.5], ["Al", "4d", 0, 0.5, 0.25]], "relaxed_in": "r²SCAN", "starting_structure": "a calculated one from the Open Quantum Materials Database", "slab": {"atoms": 48, "thickness_A": 12.4, "surface_cell": {"a": 5.54, "b": 8.32, "gamma": 90.0}}}, "values": {"surface_energy_J_per_m2": 2.13, "work_function_eV": 4.57, "tensile_surface_stress_averaged_over_directions_N_per_m": 1.7, "outer_atoms_move_out_from_slab_middle_A": {"Fe": -0.03, "Co": -0.09, "Al": 0.12}, "moment_within_spheres_of_topmost_atoms_μB": {"Fe": 2.6, "Co": 1.09}, "their_moment_within_spheres_in_the_crystal_μB": {"Fe": 1.96, "Co": 0.7}}, "ground_state": {"method": "r²SCAN", "program": "dft", "energy_above_hull_meV_per_atom": 25, "magnetic_order": "antiferromagnetic"}, "notes_on_the_results": {"notes": ["Those differ slightly, which adds to the error of any difference between the runs, and can by itself fail a check.", "The remaining notes are on the crystal's structure and ground state.", "The crystal's relaxation began in space group Fm-3m with 4 atoms in the primitive cell, and didn't keep that symmetry.", "Another structure of this formula, one built by analogy with a form of CoNiAl₂, in space group P4/mmm, lies 10 meV per atom below the crystal.", "Against the structure on which the magnetic orders were first compared, the lowest one's relaxation strains the crystal by up to 8.7%."]}, "run_times": {"this_property": ["The learned potential PET-OMat, first guess at the structure, which DFT may not use (8 atoms): 11 s on 4 vCPUs (AMD EPYC).", "The learned potential PET-OMat, screening and relaxations of candidate slabs, 3 runs (at most 96 atoms): from 25 s (1 face) to 3.1 min (14 faces) on 16 vCPUs (AMD EPYC), summing to 4.2 min.", "r²SCAN relaxation in a fixed cell, 3 runs (spin-polarised, cell with vacuum, 5 steps): from 69 s (48 atoms, 35 k-points) to 3.4 min (64 atoms, 25 k-points) on 16 vCPUs (AMD EPYC), summing to 5.8 min.", "r²SCAN single point, 8 runs (spin-polarised): from 11 s (8 atoms, 2,156 k-points) to 4.4 min (64 atoms, 56 k-points, cell with vacuum) on 16 vCPUs, summing to 12 min.", "r²SCAN relaxation in a fixed cell, with its SCF unconverged (16 atoms, 100 k-points, spin-polarised, cell with vacuum): 2.0 min on 16 vCPUs (AMD EPYC).", "r²SCAN relaxation in a fixed cell (16 atoms, 100 k-points, spin-polarised, cell with vacuum, 5 steps): 9.0 min on 16 vCPUs (AMD EPYC).", "Together these used 8.8 vCPU-hours.", "These runs were for 4 cuts of its faces together."]}}